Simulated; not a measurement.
{"formula": "Ta2NbMoS8", "space_group": "Pmm2", "property": "magnetic ground state among collinear orders", "method": {"name": "r²SCAN+rVV10", "program": "dft", "known_error": "On metals with no moment on V to Ni or in an f shell in our tests, it told rightly whether a magnet has a net moment or is an antiferromagnet in 4 of 7, gave moments to 7 of 18 that have no magnetic order, and made weak magnets' moments several times too large. Its competing phases and elements may have used any of our builds. Put on one zero, their energies agreed within 0.13 meV per atom in nine of ten, but about one magnetic run in fifty ended in another state."}, "notes": ["The moments are spins alone, and a site's is that within a sphere whose radius is about 0.4 of its atom's shortest bond.", "A label such as Ta1 counts that element's sites, in the structure's order.", "The values with spin–orbit coupling rest on a further run, with no atom moved and the spins started along c. All the others leave it out.", "r²SCAN+rVV10 can give a metal moments that are too large, or that the real one lacks, and can choose the wrong order."], "caution": "Some of these results are doubtful; see the notes after them.", "structure": {"cell": {"a": 3.296, "b": 12.331, "c": 5.713}, "sites": [["Ta", "1a", 0, 0, 0], ["Ta", "1b", 0, 0.5, 0.3325], ["Nb", "1c", 0.5, 0, 0.4964], ["Mo", "1d", 0.5, 0.5, 0.8268], ["S", "2g", 0, 0.128, 0.3282], ["S", "2g", 0, 0.3769, 0.9917], ["S", "2h", 0.5, 0.1266, 0.8318], ["S", "2h", 0.5, 0.3748, 0.4986]], "relaxed_in": "r²SCAN+rVV10", "starting_structure": "a calculated one, made by putting other elements into a structure from the Materials Project or the Crystallography Open Database and relaxing it with the learned potential PET-OMat"}, "values": {"magnetic_order": "antiferromagnetic", "kind_of_order_is_decided_in_this_method": true, "net_moment_μB_per_formula_unit": 0.0, "site_moments_μB": {"Ta1": [0.09, -0.09], "Nb": [0.46, -0.46]}, "with_spin_orbit": {"sizes_of_spin_moments_μB": {"Nb": 0.45}}, "without_it_on_the_same_k_points": {"sizes_of_spin_moments_μB": {"Nb": 0.45}}, "list_of_orders": [{"order": "the ground state's order (spins opposed in none of the Nb–Nb pairs at 3.30 Å and all at 5.72 Å)", "energy_meV_per_magnetic_atom": -25}, {"order": "spins opposed in all of the Ta1–Ta1 pairs at 5.72 Å (0.3 μB on Ta and 0.1 μB on Nb)", "energy_meV_per_magnetic_atom": -7.8}, {"order": "parallel spins (0.3 μB on Ta)", "energy_meV_per_magnetic_atom": 0}]}, "ground_state": {"method": "r²SCAN+rVV10", "program": "dft", "energy_above_hull_meV_per_atom": 9}, "notes_on_the_results": {"notes": ["By their coarse meshes of k-points, the list's energies can be several meV off.", "Spins are parallel out to 3.30 Å, and opposed in all of the Nb–Nb pairs at 5.71 Å and in 2/3 at 6.59 Å. The spins form alternating (001) layers, 5.7 Å apart.", "This is the lowest state found from 18 collinear starts. The list's distances and energies, per Nb, are from rougher runs with fewer k-points, on the structure relaxed from parallel spins. With the two compared states relaxed and with the full k-points, this state lies 27 meV per Nb below parallel spins. The list leaves out further states, from +0.6 up."]}}